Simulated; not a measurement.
{"formula": "InB5O8(OH)2", "space_group": "C2", "property": "electronic permittivity and Born charges", "method": {"name": "HSE06 perturbation theory, with the ions held, on the structure from r²SCAN", "program": "dft", "known_error": "In our tests of HSE06 on 19 crystals without moments, the electronic permittivity was typically 2% from the measured one, and at worst 35% too low, but no tested crystal was molecular or hydrogen-bonded."}, "notes": ["The indices and the reflectance, at normal incidence, hold well below the gap and above the vibrations, and the polarisability is by Clausius and Mossotti's relation. A single permittivity is a mean over directions, and the single index and the reflectance follow from the mean electronic permittivity. The principal indices are listed lowest first, and the birefringence is their spread.", "Tensors have x along a and y in the plane of a and b, and a Born tensor is that of the atom at its site's listed position, with a row for each direction of the field. An element's sites are numbered in the structure's order.", "The structure's stability wasn't tested in HSE06.", "The remaining notes are on the crystal's structure and ground state.", "The gap in r²SCAN is typically 20 to 30% too narrow, by our tests."], "structure": {"cell": {"a": 4.377, "b": 7.856, "c": 8.594, "beta": 104}, "sites": [["In", "2a", 0, 0.0009, 0], ["H", "4c", 0.2197, 0.4819, 0.4248], ["B", "2b", 0, 0.7451, 0.5], ["B", "4c", 0.0966, 0.6725, 0.2246], ["B", "4c", 0.1129, 0.343, 0.22], ["O", "4c", 0.1403, 0.646, 0.3953], ["O", "4c", 0.1831, 0.5116, 0.1558], ["O", "4c", 0.2289, 0.3207, 0.819], ["O", "4c", 0.2395, 0.7075, 0.8501], ["O", "4c", 0.2466, 0.8525, 0.6037]], "relaxed_in": "r²SCAN", "starting_structure": "a calculated one from the Materials Cloud three-dimensional crystals database, as copied in the data set Massive Atomic Diversity"}, "values": {"electronic_permittivity": 2.91, "refractive_index": 1.71, "principal_refractive_indices": [1.686, 1.695, 1.739], "birefringence": 0.053, "reflectance_below_the_gap": 0.068, "electronic_polarisability_Å3_per_formula_unit": 13.3, "electronic_permittivity_tensor": [[2.84, 0, -0.01], [0, 3.02, 0], [-0.01, 0, 2.87]], "born_charges_e": [{"site": "In", "mean": 3.45, "tensor": [[3.53, 0, 0.03], [0, 3.52, 0], [-0.01, 0, 3.31]]}, {"site": "H", "mean": 0.97, "tensor": [[0.46, -0.53, -0.03], [-0.37, 2.1, 0.01], [-0.01, -0.02, 0.34]]}, {"site": "B1", "mean": 2.66, "tensor": [[2.36, 0, -0.06], [0, 2.31, 0], [-0.05, 0, 3.31]]}, {"site": "B2", "mean": 2.48, "tensor": [[2.44, -0.07, -0.14], [0.07, 2.59, -0.05], [-0.12, -0.15, 2.42]]}, {"site": "B3", "mean": 2.46, "tensor": [[2.55, 0.07, 0.15], [-0.09, 2.5, 0.09], [0.17, 0.06, 2.34]]}, {"site": "O1", "mean": -1.83, "tensor": [[-1.24, 0.47, 0.36], [0.47, -1.98, -0.05], [0.49, -0.21, -2.26]]}, {"site": "O2", "mean": -1.8, "tensor": [[-1.58, 0.08, 0.4], [0.04, -2.42, -0.04], [0.34, 0.01, -1.4]]}, {"site": "O3", "mean": -1.82, "tensor": [[-2.33, 0.45, -0.17], [0.43, -1.83, -0.33], [-0.18, -0.34, -1.3]]}, {"site": "O4", "mean": -1.78, "tensor": [[-2.08, -0.33, -0.2], [-0.38, -1.86, 0.38], [-0.2, 0.27, -1.4]]}, {"site": "O5", "mean": -1.74, "tensor": [[-1.16, -0.54, -0.35], [-0.53, -2.01, -0.12], [-0.47, -0.27, -2.04]]}]}, "ground_state": {"method": "r²SCAN", "program": "dft", "energy_above_hull_meV_per_atom": 0, "magnetic_order": "none"}, "run_times": {"this_property": ["HSE06 single point (18 atoms, 24 k-points): 12 s on 16 vCPUs (AMD EPYC).", "HSE06 DFPT permittivity and Born charges with their ground state (18 atoms, 24 k-points, further k-points of its own for the field's response): 42 s on 16 vCPUs (AMD EPYC).", "Together these used 14 vCPU-minutes."]}}